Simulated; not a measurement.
{"formula": "Cu2C5NH4SCl", "space_group": "Pc", "property": "dielectric response", "method": {"name": "r²SCAN perturbation theory, at 0 K", "program": "dft", "known_error": "In our tests against measurements, in r²SCAN, electronic permittivities under 5, in transition metals' compounds, were typically 10% off (4 crystals), and static ones under 20 were 4% off (85, mostly measured at room temperature), but no tested crystal was molecular or hydrogen-bonded."}, "notes": ["Harmonic stretches of bonds to H lie several per cent above the real ones.", "Our six compounds of Cu had electronic permittivities 15 to 38% too high.", "Any group that turns in the real crystal, and would add to the static permittivity, is held here in one orientation.", "The indices and the reflectance, at normal incidence, hold well below the gap and above the vibrations, and the polarisability is by Clausius and Mossotti's relation. A single permittivity is a mean over directions, and the single index and the reflectance follow from the mean electronic permittivity. The principal indices are listed lowest first, and the birefringence is their spread.", "Tensors have x along a and y in the plane of a and b, and a Born tensor is that of the atom at its site's listed position, with a row for each direction of the field. An element's sites are numbered in the structure's order.", "The listed frequencies are harmonic, at Γ and transverse, with each degenerate set given once. Stability away from Γ wasn't calculated.", "The static permittivity is for a cell that keeps its shape, so it leaves out any part from a piezoelectric strain.", "The remaining notes are on the crystal's structure and ground state.", "r²SCAN binds monovalent Cu in halides too weakly against divalent Cu and the metal, by 0.3 to 0.5 eV for each Cu atom in our tests against measurement. So it makes the real CuCl, CuBr and CuI unstable, and halides with less Cu too stable.", "r²SCAN puts Cu's and Ag's filled d levels too high, so such a compound's gap is typically 0.6 to 1.1 eV too narrow, and can close."], "caution": "Some of these results are doubtful; see the notes after them.", "structure": {"cell": {"a": 3.882, "b": 7.864, "c": 11.383, "beta": 93.38}, "sites": [["N", "2a", 0, 0.2399, 0], ["H", "2a", 0.1807, 0.3729, 0.3918], ["H", "2a", 0.217, 0.3178, 0.8479], ["H", "2a", 0.7166, 0.4919, 0.2127], ["H", "2a", 0.7776, 0.1915, 0.1576], ["Cu", "2a", 0.0265, 0.0065, 0.468], ["Cu", "2a", 0.4407, 0.1248, 0.6734], ["C", "2a", 0.0864, 0.466, 0.4523], ["C", "2a", 0.1075, 0.3621, 0.9281], ["C", "2a", 0.83, 0.4592, 0.131], ["C", "2a", 0.8628, 0.2908, 0.1001], ["C", "2a", 0.9465, 0.4146, 0.5568], ["S", "2a", 0.9274, 0.199, 0.6001], ["Cl", "2a", 0.4499, 0.0492, 0.3305]], "relaxed_in": "r²SCAN", "starting_structure": "a measured one from the Crystallography Open Database"}, "values": {"static_permittivity": 5.69, "electronic_permittivity": 4.22, "ionic_permittivity": 1.47, "refractive_index": 2.06, "principal_refractive_indices": [1.878, 2.023, 2.247], "birefringence": 0.369, "reflectance_below_the_gap": 0.119, "electronic_polarisability_Å3_per_formula_unit": 21.4, "static_permittivity_tensor": [[6.3, 0, 0.8], [0, 5.76, 0], [0.8, 0, 5.02]], "electronic_permittivity_tensor": [[3.82, 0, -0.28], [0, 5.05, 0], [-0.28, 0, 3.8]], "born_charges_e": [{"site": "N", "mean": -0.65, "tensor": [[-0.45, -0.03, 0.1], [0.02, -0.93, -0.06], [0.15, -0.15, -0.59]]}, {"site": "H1", "mean": 0.14, "tensor": [[0.13, 0, 0.03], [0, 0.18, -0.03], [0.05, -0.03, 0.11]]}, {"site": "H2", "mean": 0.08, "tensor": [[0.09, 0.01, 0.09], [0, 0.08, 0.03], [0.11, -0.01, 0.06]]}, {"site": "H3", "mean": 0.1, "tensor": [[0.11, 0.02, 0.09], [0, 0.11, -0.06], [0.12, -0.07, 0.07]]}, {"site": "H4", "mean": 0.15, "tensor": [[0.17, 0.02, -0.03], [0.04, 0.12, -0.07], [-0.01, 0, 0.16]]}, {"site": "Cu1", "mean": 0.74, "tensor": [[1.04, 0.05, -0.04], [0.02, 0.39, -0.28], [0.02, -0.16, 0.79]]}, {"site": "Cu2", "mean": 0.62, "tensor": [[0.39, 0.11, 0.07], [0, 0.51, -0.29], [-0.01, -0.51, 0.96]]}, {"site": "C1", "mean": -0.49, "tensor": [[-0.05, -0.23, 0.09], [-0.3, -0.97, 0.6], [0.14, 0.55, -0.44]]}, {"site": "C2", "mean": 0.38, "tensor": [[0.11, -0.1, -0.09], [0.14, 0.77, -0.17], [-0.18, 0.39, 0.26]]}, {"site": "C3", "mean": -0.46, "tensor": [[-0.03, -0.2, -0.05], [-0.13, -1.35, 0.01], [-0.1, 0.09, -0.01]]}, {"site": "C4", "mean": 0.37, "tensor": [[0.08, 0.1, -0.05], [-0.26, 0.79, 0.5], [-0.08, -0.09, 0.23]]}, {"site": "C5", "mean": 0.54, "tensor": [[-0.4, -0.02, -0.06], [0.09, 1.86, -0.77], [-0.11, -0.51, 0.17]]}, {"site": "S", "mean": -0.33, "tensor": [[0.01, -0.13, -0.2], [-0.07, -0.67, 0.77], [-0.08, 0.45, -0.34]]}, {"site": "Cl", "mean": -1.18, "tensor": [[-1.21, 0.01, 0.06], [-0.07, -0.9, -0.27], [-0.01, -0.3, -1.43]]}], "infrared_active_frequencies_cm-1": [35, 42, 47, 49, 74, 74, 77, 85, 90, 92, 98, 98, 104, 115, 117, 143, 143, 172, 176, 202, 202, 218, 221, 257, 257, 266, 273, 316, 317, 390, 391, 393, 395, 460, 460, 498, 502, 674, 674, 726, 726, 739, 739, 822, 831, 870, 879, 977, 977, 992, 992, 1031, 1032, 1077, 1081, 1108, 1111, 1113, 1116, 1236, 1237, 1293, 1294, 1344, 1345, 1443, 1444, 1497, 1499, 1552, 1553, 1610, 1611, 3128, 3129, 3172, 3173, 3174, 3175, 3185, 3185], "permittivity_that_each_adds": [0.01, 0.36, 0.0, 0.01, 0.43, 0.06, 0.0, 0.0, 0.0, 0.0, 0.02, 0.02, 0.14, 0.0, 0.01, 0.01, 0.04, 0.03, 0.05, 0.0, 0.01, 0.01, 0.0, 0.0, 0.0, 0.1, 0.02, 0.0, 0.0, 0.0, 0.0, 0.0, 0.0, 0.0, 0.0, 0.03, 0.0, 0.0, 0.0, 0.0, 0.01, 0.0, 0.0, 0.01, 0.0, 0.0, 0.0, 0.0, 0.0, 0.0, 0.0, 0.0, 0.0, 0.0, 0.0, 0.01, 0.0, 0.0, 0.0, 0.0, 0.0, 0.0, 0.0, 0.0, 0.0, 0.0, 0.0, 0.01, 0.0, 0.0, 0.0, 0.02, 0.0, 0.0, 0.0, 0.0, 0.0, 0.0, 0.0, 0.0, 0.0], "other_optical_frequencies_cm-1": [], "highest_polar_longitudinal_frequency_cm-1": 3185}, "ground_state": {"method": "r²SCAN", "program": "dft", "energy_above_hull_meV_per_atom": 238, "magnetic_order": "none"}, "notes_on_the_results": {"notes": ["The k-mesh may be coarse for the vibrations. It wasn't refined further, since a small error in their forces would change the static permittivity by under 4%.", "Of the 1.47 that the ions add to the mean permittivity, 0.43 comes from the vibration at 74 cm⁻¹ (kinetic energy 45% Cl, 29% Cu and 15% C), 0.36 from that at 42 cm⁻¹ (73% Cu and 12% S) and 0.14 from that at 104 cm⁻¹ (42% Cl, 38% Cu and 12% C). The polar vibrations' mean frequency, weighted by what each adds and taken over inverse squares, is 67 cm⁻¹.", "The lowest optical vibration's kinetic energy is 70% Cu and 14% C, and the highest one's 91% H."]}, "run_times": {"this_property": ["r²SCAN DFPT Γ-point phonons, permittivity and Born charges with their ground state (28 atoms, 48 k-points, further k-points of its own for the field's response): 3.1 min on 16 vCPUs (Intel Xeon)."]}}